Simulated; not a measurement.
{"formula": "NaLi3Ce2Se6", "space_group": "C2/m", "property": "effective masses", "method": {"name": "r²SCAN without spin–orbit coupling or phonons, as the bare bands' conductivity masses, averaged over each edge's carriers at 300 K", "program": "The DFT code and BoltzTraP2 26.3.1"}, "notes": ["A carrier's mass is the harmonic mean over directions.", "The distance to the next band is the least at one k-point, among the states within 0.1 eV of the edge.", "A density-of-states mass gives the effective density of states at 300 K, and can lie under the conductivity mass where a band isn't parabolic.", "Values are capped at 50 mₑ. A heavier mass is only rough, and the interpolation's noise can make it far too light.", "Coordinates of k are in the reciprocal axes of the conventional cell.", "The remaining notes are on the crystal's structure and ground state.", "r²SCAN leaves the 4f electron of trivalent Ce at the Fermi level, which can make an insulator a metal. A partly filled 4f shell has several states in r²SCAN, and a calculation can end in one that is up to 0.1 eV per atom above the lowest."], "caution": "Some of these results are doubtful; see the notes after them.", "values": {"electron_mass_mₑ": "over 50", "electron_masses_by_direction_mₑ": {"along b": 20, "at 5° from the normal to the ab plane": "over 50", "at 5° from a": "over 50"}, "electron_density_of_states_mass_mₑ": 45, "effective_density_of_conduction_states_at_300_K_per_cm3": 7.6e+21, "conduction_bottom_at": "zone-boundary point k = (0, 0, 0.5)", "distance_to_the_next_conduction_band_eV": 0.0, "hole_mass_mₑ": 1.2, "hole_masses_by_direction_mₑ": {"along c": 0.44, "along b": 5.2, "normal to the bc plane": "over 50"}, "hole_density_of_states_mass_mₑ": 3.7, "effective_density_of_valence_states_at_300_K_per_cm3": 1.8e+20, "valence_top_at": "zone-boundary point k = (0.5, 0.5, 0)", "distance_to_the_next_valence_band_eV": 0.36}, "structure": {"cell": {"a": 17.294, "b": 4.173, "c": 8.097, "beta": 101.69}, "sites": [["Na", "2a", 0, 0, 0], ["Li", "2c", 0, 0, 0.5], ["Li", "4i", 0.3392, 0, 0.1654], ["Ce", "4i", 0.3421, 0, 0.6792], ["Se", "4i", 0.1687, 0, 0.5757], ["Se", "4i", 0.1741, 0, 0.0902], ["Se", "4i", 0.4986, 0, 0.2641]], "relaxed_in": "r²SCAN", "starting_structure": "a calculated one from the Alexandria database"}, "ground_state": {"method": "r²SCAN", "program": "dft", "energy_above_hull_meV_per_atom": 60, "magnetic_order": "none"}, "notes_on_the_results": {"notes": ["Electrons, whose edge lies at the zone-boundary point k = (0, 0, 0.5): 19.7 mₑ along b, 410 at 5° from the normal to the ab plane and 1300 at 5° from a, with a harmonic mean of 56. Their density-of-states mass, with all bands and valleys, is 44.9 mₑ. At the edge's own wavevector, the next band lies 0.05 eV higher. Among the states within 0.1 eV of the edge, that vertical distance falls to zero.", "Holes, whose edge lies at the zone-boundary point k = (0.5, 0.5, 0): 0.44 mₑ along c, 5.16 along b and 750 normal to the bc plane, with a harmonic mean of 1.22. Their density-of-states mass, with all bands and valleys, is 3.73 mₑ. At the edge's own wavevector, the next band lies 0.80 eV lower. Among the states within 0.1 eV of the edge, that vertical distance falls to about 0.36 eV.", "HSE06 puts the conduction bottom near k = (0, 0.5, 0), so the electrons' masses may differ from these.", "HSE06 puts the valence top near k = (0, 0.5, 0), so the holes' masses may differ from these.", "The gap of these bands, 0.71 eV, is well under HSE06's with spin–orbit coupling, 1.33, so their edges may be other states than the real ones, or have other shapes.", "The conduction band may be cerium's 4f, which r²SCAN misplaces.", "A check of the slopes at some points suggests that the interpolation makes the electrons about 8% too heavy.", "The remaining notes are on the crystal's structure and ground state.", "At its size, the gap in r²SCAN is typically 20 to 40% too narrow, by our tests, and can be under half the real one.", "Its Ce comes out tetravalent, with no moment, which is doubtful in a compound without N, O, F or Cl: in our tests Ce was trivalent in all 30 such compounds that had a gap and a measured structure, though most of their formulas ask for that. So the real crystal, if it exists, may have moments on Ce, and then a narrower gap or none, whatever the method's usual error."], "on_the_method": {"known_error": "We have no test on bands as narrow as its electrons', whose masses depend strongly on the functional, and whose real carriers often hop as small polarons."}}, "run_times": {"this_property": ["r²SCAN single point with band energies, 5 runs (12 atoms, 96 k-points): from 14 s (bands at 58 k-points) to 42 s (bands at 320 k-points) on 16 vCPUs (Intel Xeon), summing to 2.4 min.", "r²SCAN single point with band energies (12 atoms, 96 k-points, bands at 2 k-points): 23 s on 4 vCPUs (Intel Xeon).", "BoltzTraP2, band interpolation and Boltzmann transport (12 atoms, 18 bands, 574 irreducible k-points): 11 s on 4 vCPUs (Intel Xeon).", "Together these used 40 vCPU-minutes."]}}